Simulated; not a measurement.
{"formula": "Rh2Zn", "space_group": "Cm", "property": "orbital make-up of the electronic states", "method": {"name": "r²SCAN, with Löwdin's projections of the states", "program": "our DFT code", "known_error": "In our tests on 61 crystals, our DFT code and VASP agreed within 0.05 eV on a centre and 1 point on a share nine times in ten, but another choice of orbitals often changes a share by 10 to 60% of itself, and typically moves a centre by 0.1 eV, or by 0.3 for an early metal's d and 0.7 for a metal's p."}, "notes": ["Our DFT code projects the states on free atoms' orbitals, made orthogonal by Löwdin's method, and our own script averages over energy, so counts and shares are approximate.", "A shell's centre is the mean energy of the middle 80% of its filled states, over all its element's atoms, and its marks are the means around their 10% and 90% points. Its count includes its share of the bonds, so a formally empty shell has one too.", "In our tests against measurement (in arXiv:1505.05245 and arXiv:2007.11150), r²SCAN put the d states of Zn and Cd 1.6 to 3.2 eV too high.", "Energies are from the Fermi level, and states are counted down to −12 eV, or −17 for Zn 3d. A shell may have gaps between its marks, so its centre is a mean and needn't be a level. Weight in a distant band can pull a mark far out, and the centre too.", "Densities of states are of both spins, and are converged to about 5%, except beside narrow peaks and in dips. Those at the Fermi level are averaged over about 0.1 eV, so beside a steep edge they take in its tail.", "The rest of the states lies in shells that aren't named, such as most elements' outer s, or in no orbital, as between the atoms. Most metals' empty p shells aren't projected on, so their neighbours' counts and shares take in part of that weight."], "values": {"filled_shells": {"Rh 4d": {"electrons_per_atom": 8.4, "centre_eV": -2.71, "lower_mark_eV": -5.1, "upper_mark_eV": -0.6}, "Zn 3d": {"electrons_per_atom": 10.0, "centre_eV": -7.21, "lower_mark_eV": -7.6, "upper_mark_eV": -6.4}}, "states_at_the_fermi_level_per_eV_per_atom": 0.86, "mean_states_per_eV_per_atom_in_ranges_from_the_fermi_level": {"−1.5 to 0 eV": 1.11, "−0.3 to 0 eV": 0.8, "0 to 0.3 eV": 0.96, "0 to 1.5 eV": 0.63}, "shares_at_the_fermi_level_percent": {"Rh 4d": 88, "Zn 3d": 1, "the rest": 11}, "states_at_the_fermi_level_per_eV_per_atom_of_its_element": {"Rh 4d": 1.13, "Zn 3d": 0.018}}, "structure": {"cell": {"a": 9.682, "b": 2.735, "c": 6.353, "beta": 103.4}, "sites": [["Rh", "2a", 0, 0, 0], ["Rh", "2a", 0.0636, 0, 0.6103], ["Rh", "2a", 0.3401, 0, 0.6669], ["Rh", "2a", 0.6772, 0, 0.3266], ["Zn", "2a", 0.4, 0, 0.283], ["Zn", "2a", 0.721, 0, 0.9368]], "relaxed_in": "r²SCAN", "starting_structure": "a calculated one from the Alexandria database"}, "ground_state": {"method": "r²SCAN", "program": "our DFT code", "energy_above_hull_meV_per_atom": 78, "magnetic_order": "none"}, "notes_on_the_results": {"notes": ["Within 1.5 eV of the Fermi level the density of states, per eV and atom and averaged over about 0.1 eV, is highest (1.46) at the lower end of that range. Within 1.5 eV of the Fermi level it is lowest (0.34) at the upper end of that range."]}, "run_times": {"this_property": ["Our DFT code, r²SCAN single point with density of states (6 atoms, 1,014 k-points, 6,875-point k-mesh for the density of states): 73 s on 16 vCPUs (AMD EPYC)."]}}